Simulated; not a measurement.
{"formula": "Nb2FeRuAs2", "space_group": "Pm", "property": "Mössbauer parameters", "of": {"nucleus": "57Fe"}, "method": {"name": "r²SCAN", "program": "dft", "known_error": "In our tests its isomer shifts missed 37 measured ones by 0.07 mm/s on average, and its splittings were typically a quarter off, but far more in FeSi, FeP and FeSe and where d orbitals are nearly degenerate."}, "notes": ["The parameters are for atoms at rest. Velocities are for the γ ray of 14.41 keV. The splitting has the sign of eQVzz, for the excited level's tabulated quadrupole moment Q of +160 mb (Stone, IAEA, INDC(NDS)-0833, 2021). A site's number counts its element's sites in the structure's order.", "The isomer shift is against α-iron, at room temperature, from the density at the nucleus by a straight line that is fitted to the measured shifts of 37 sites.", "Where the asymmetry is near 1, the signs and Vzz's axis say little.", "The remaining notes are on the crystal's structure and ground state.", "r²SCAN puts the magnetic metals Cr, Fe and Co too low in energy beside many of their compounds, so one that has been made can seem unstable, most of all where that element is among its competing phases."], "values": {"sites": {"Fe1": {"isomer_shift_mm_per_s": 0.05, "quadrupole_splitting_mm_per_s": -0.05, "Vzz_1e21_V_per_m2": -0.27, "asymmetry": 0.22, "Vzz_axis": "along its bonds to As and Nb"}, "Fe2": {"isomer_shift_mm_per_s": 0.03, "quadrupole_splitting_mm_per_s": -0.08, "Vzz_1e21_V_per_m2": -0.4, "asymmetry": 0.95, "Vzz_axis": "towards a neighbouring As"}, "Fe3": {"isomer_shift_mm_per_s": 0.04, "quadrupole_splitting_mm_per_s": -0.28, "Vzz_1e21_V_per_m2": -1.66, "asymmetry": 0.16, "Vzz_axis": "along its bonds to As and Nb"}, "Fe4": {"isomer_shift_mm_per_s": 0.04, "quadrupole_splitting_mm_per_s": -0.22, "Vzz_1e21_V_per_m2": -1.32, "asymmetry": 0.01, "Vzz_axis": "along its bonds to As and Nb"}}, "mean_isomer_shift_mm_per_s": 0.04}, "structure": {"cell": {"a": 7.12, "b": 4.093, "c": 13.622, "beta": 99.74}, "sites": [["Nb", "1a", 0, 0, 0], ["Nb", "1a", 0.2402, 0, 0.7491], ["Nb", "1a", 0.4874, 0, 0.4865], ["Nb", "1a", 0.7519, 0, 0.2481], ["Nb", "1b", 0.2339, 0.5, 0.2462], ["Nb", "1b", 0.4791, 0.5, 0.9932], ["Nb", "1b", 0.7384, 0.5, 0.7443], ["Nb", "1b", 0.9883, 0.5, 0.4867], ["Fe", "1a", 0.0553, 0, 0.1851], ["Fe", "1a", 0.2996, 0, 0.9333], ["Fe", "1a", 0.8038, 0, 0.4285], ["Fe", "1b", 0.3004, 0.5, 0.4273], ["Ru", "1a", 0.5498, 0, 0.6788], ["Ru", "1b", 0.0513, 0.5, 0.6804], ["Ru", "1b", 0.5538, 0.5, 0.1831], ["Ru", "1b", 0.803, 0.5, 0.9343], ["As", "1a", 0.1171, 0, 0.3686], ["As", "1a", 0.3577, 0, 0.1188], ["As", "1a", 0.6053, 0, 0.8716], ["As", "1a", 0.8616, 0, 0.6097], ["As", "1b", 0.121, 0.5, 0.8725], ["As", "1b", 0.3598, 0.5, 0.6093], ["As", "1b", 0.6165, 0.5, 0.3722], ["As", "1b", 0.8753, 0.5, 0.1241]], "relaxed_in": "r²SCAN", "starting_structure": "a calculated one from the Open Quantum Materials Database"}, "ground_state": {"method": "r²SCAN", "program": "dft", "energy_above_hull_meV_per_atom": 59, "magnetic_order": "none"}, "notes_on_the_results": {"notes": ["By Löwdin's projections, Fe2's d orbitals hold 7.10 electrons, and dxy + dx²−y² − (dxz + dyz)/2 − dz² is −0.01, with z along the axis of Vzz; Fe3's d orbitals hold 7.10 electrons, and dxy + dx²−y² − (dxz + dyz)/2 − dz² is −0.05, with z along the axis of Vzz; Fe4's d orbitals hold 7.10 electrons, and dxy + dx²−y² − (dxz + dyz)/2 − dz² is −0.04, with z along the axis of Vzz. These counts move charge from anions to cations, so they compare only between sites with like neighbours, and to about 0.03 electron. A positive imbalance makes Vzz more positive, but uneven p orbitals, which aren't counted, often outweigh it.", "The remaining notes are on the crystal's structure and ground state.", "At its size, the gap in r²SCAN is typically 20 to 40% too narrow, by our tests, and can be under half the real one."]}, "run_times": {"this_property": ["r²SCAN single point with electric field gradients (24 atoms, 120 k-points): 52 s on 16 vCPUs (AMD EPYC).", "r²SCAN single point (24 atoms, 120 k-points): 94 s on 16 vCPUs (AMD EPYC).", "Together these used 39 vCPU-minutes."]}}